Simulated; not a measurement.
{"formula": "SrMnAl3", "space_group": "Pm-3m", "property": "altermagnetism and spin splitting", "method": {"name": "r²SCAN", "program": "dft", "known_error": "Its classing of a given order agreed with a second analysis for all 137 antiferromagnets in our tests, so it is as sure as the calculated order and structure."}, "notes": ["In the calculated order, spins are opposed in all of the Mn–Mn pairs at 4.73 Å and in none at 6.68 Å. The real crystal's pattern can be another.", "The remaining notes are on the crystal's structure and ground state.", "r²SCAN can give a metal moments that are too large, or that the real one lacks, and can choose the wrong order."], "structure": {"cell": {"a": 4.726}, "sites": [["Sr", "1a", 0, 0, 0], ["Mn", "1b", 0.5, 0.5, 0.5], ["Al", "3c", 0, 0.5, 0.5]], "relaxed_in": "r²SCAN", "starting_structure": "a calculated one from the Alexandria database"}, "values": {"is_altermagnet": false, "largest_spin_moment_within_a_sphere_μB": 1.85}, "ground_state": {"method": "r²SCAN", "program": "dft", "energy_above_hull_meV_per_atom": 139, "magnetic_order": "antiferromagnetic"}, "notes_on_the_results": {"notes": ["It isn't an altermagnet, since a translation takes one spin's atoms to the other's, which makes the two spins' bands the same at every k-point. None of the orders that were searched is one."]}}